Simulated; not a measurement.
{"molecule": "HfHF2", "what": "The cross section and rate for the ionisation of difluorohydridohafnium by electrons, with its polarisability, in the gas", "formula": "HF2Hf", "about": "Each species is calculated as one molecule in vacuum, in its lowest form found. Molecules are chosen to fill series, and some have never been made.", "series": ["The ions of MHF2, in the gas", "The ions of HfF2X, in the gas", "The ions of HfHX2, in the gas", "The ions of HfHₙF2, in the gas", "The ions of HfH₃₋ₙFₙ, in the gas", "The ions of HfHFₙ, in the gas"], "method": {"structure": "The lowest form found of the neutral, a doublet, from starts that the learned potential OrbMol-v2 proposed. It was relaxed in ωB97X-D3(BJ), in PySCF.", "cross_section": "The binary-encounter-Bethe (BEB) model of Kim and Rudd (Phys. Rev. A 50, 3954), a formula with no fitted constant, on the binding and kinetic energies of Hartree–Fock orbitals from PySCF 2.15.1. Those are in def2-TZVP. The level with the largest share (100%) of the orbital that ωB97X-D3(BJ)'s ion lacks is moved to ωB97M-V's vertical ionisation energy, as is any that lies above that, and the others keep Hartree–Fock's energies, which are often too deep. The rates depend strongly on those levels, so they're rougher than the peak. It's the total over all the ions that a collision gives, but leaves out excitation followed by autoionisation. Orbitals of like energies are listed together. Atoms beyond Ne have that basis uncontracted, and SBKJC core potentials, after Huo and Kim (Chem. Phys. Lett. 319, 576). Ionisation from those cores is left out.", "on_G₀W₀'s_levels": "The same sum, on ωB97X-D3(BJ)'s orbitals in that basis, with their binding energies from PySCF's G₀W₀ (density-fitted, by analytic continuation), and with no level moved. Each estimates a band of the photoelectron spectrum, without spin–orbit coupling, though beyond about 20 eV a real band often breaks up into satellites. Levels that DFT puts deeper than 40 eV only keep DFT's energies, and are marked so. A level's make-up is Löwdin's, in the free atoms' orbitals. Each spin has levels of its own, which only roughly stand for the ion's multiplets.", "dipole_and_polarisability": "ωB97M-V without its VV10 term, in PySCF, with all electrons in x2c-TZVPPall and diffuse functions. The polarisability is the electronic part alone, from the dipole in small static fields."}, "checks_against_measurements": ["On 1 measured peak cross section of a transition metal's compound, BEB on Hartree–Fock's levels is off by 0.30 Å² (2.0%), but that is too few to judge. BEB on G₀W₀'s levels is off by 9.7%.", "The rates, and the cross sections away from the peak, aren't checked.", "On 23 measured first photoelectron bands of transition metals' compounds (mostly closed shells), G₀W₀ is off by a mean of 0.25 eV (2.6%) and at most 0.7 eV, which passes the limit of 5% that was set beforehand. Their deeper levels aren't checked.", "On 16 measured polarisabilities (of hydrides, halides, three metallocenes and OsO4), ωB97M-V is off by a mean of 0.31 Å³ (3.6%), which passes the limit of 6% that was set beforehand, as do its trends. It had no case like this one, so this counts as unchecked."], "vertical_ionisation_energy_eV": {"ωB97M-V": 8.11, "PBE0-D3(BJ)": 8.22, "r²SCAN-D4": 8.3, "B2GP-PLYP-D3(BJ)": 8.15, "CCSD(T)": 8.1}, "Hartree–Fock_orbitals_[binding_eV,kinetic_eV,electrons]": [[8.6, 25.6, 1, "moved to the ionisation energy"], [11.9, 17.5, 2], [17.1, 81.5, 5], [17.3, 78.8, 3], [17.8, 81.3, 2], [18.4, 80.2, 2], [40.5, 99.4, 2], [41.5, 101.1, 2], [44.9, 44.5, 1], [46.3, 48.2, 2], [46.5, 42.8, 1], [47.3, 51.6, 2], [82.5, 33.1, 2], [714.8, 1013.4, 4]], "BEB_cross_section_Å²": {"10 eV": 0.24, "12 eV": 0.484, "15 eV": 1.11, "20 eV": 2.2, "30 eV": 4.06, "50 eV": 5.61, "70 eV": 6.17, "100 eV": 6.27, "200 eV": 5.38, "500 eV": 3.41, "1000 eV": 2.14}, "its_peak": {"eV": 90, "Å²": 6.28}, "BEB_rate_coefficient_for_Maxwellian_electrons_m³_per_s": {"kT = 2 eV": {"value": 2.8e-16, "with_the_methods'_highest_and_lowest_ionisation_energies": [2.5e-16, 2.8e-16]}, "kT = 3 eV": {"value": 1.7e-15, "with_the_methods'_highest_and_lowest_ionisation_energies": [1.6e-15, 1.7e-15]}, "kT = 5 eV": {"value": 9e-15, "with_the_methods'_highest_and_lowest_ionisation_energies": [8.7e-15, 9e-15]}, "kT = 10 eV": {"value": 4.3e-14, "with_the_methods'_highest_and_lowest_ionisation_energies": [4.2e-14, 4.3e-14]}}, "on_G₀W₀'s_levels": {"G₀W₀_levels_[binding_eV,kinetic_eV,electrons,make-up]": [[8.0, 25.6, 1, "63% Hf 5d, 33% Hf 6s"], [11.4, 19.4, 2, "65% H 1s"], [15.0, 83.4, 4, "97% F 2p"], [15.3, 78.6, 4, "89% F 2p"], [15.7, 81.6, 2, "88% F 2p"], [16.3, 80.3, 2, "88% F 2p"], [35.5, 106.7, 3, "86% F 2s"], [36.2, 106.1, 1, "87% F 2s"], [41.9, 44.0, 4, "97% Hf 5p", "DFT's"], [42.6, 45.4, 2, "89% Hf 5p", "DFT's"], [74.2, 33.6, 2, "99% Hf 5s", "DFT's"], [673.4, 1012.9, 4, "100% F 1s", "DFT's"]], "BEB_cross_section_Å²": {"8 eV": 0.00447, "10 eV": 0.271, "12 eV": 0.592, "15 eV": 1.26, "20 eV": 2.78, "30 eV": 4.85, "50 eV": 6.58, "70 eV": 7.16, "100 eV": 7.22, "200 eV": 6.14, "500 eV": 3.85, "1000 eV": 2.41}, "its_peak": {"eV": 88, "Å²": 7.26}, "BEB_rate_coefficient_for_Maxwellian_electrons_m³_per_s": {"kT = 2 eV": 3.3e-16, "kT = 3 eV": 2e-15, "kT = 5 eV": 1.1e-14, "kT = 10 eV": 5.1e-14}, "agreement": "Its first level, at 7.96 eV, is 2% below ωB97M-V's vertical ionisation energy without its spin–orbit shift. Its peak is 16% above that on Hartree–Fock's levels, and its rate at kT = 3 eV is 20% above theirs."}, "in_ωB97M-V": {"dipole_moment_D": 0.22, "mean_polarisability_Å³": 7.4}, "atoms_in_ωB97X-D3(BJ)_Å": "Hf 0.000 0.000 0.000; H 0.417 -1.821 0.122; F -1.749 0.476 -0.600; F 1.334 1.260 0.527", "run_times": ["ωB97X-D3(BJ) relaxations of a neutral species, with its vibrations, and its single points in four functionals and with spin–orbit coupling, and its ions at that structure, its Hartree–Fock orbitals and its dipole in small fields, in PySCF (4 atoms): 321 s on 4 vCPUs (AMD EPYC).", "ωB97X-D3(BJ) single points of a neutral and its cation, with the neutral's Hartree–Fock orbitals and G0W0 levels, in PySCF (4 atoms): 21 s on 4 vCPUs (AMD EPYC)."]}